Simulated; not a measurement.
{"material": "amorphous Nb₃₉Si₃₇Ge₂₄ oxide", "family": "optical oxide films and glasses", "design": {"base": "Si", "second": "Nb", "second_percent": 39, "third": "Ge", "third_percent": 24, "fourth": null, "fourth_percent": 0}, "nominal_atomic_percent": {"Ge": 7.51, "Nb": 12.21, "O": 68.7, "Si": 11.58}, "method": "One cell of this glass, which learned potentials quenched from the melt and DFT then relaxed. One cell's values scatter about the glass's. Springs kept the hot anions from pairing. So fast a quench leaves more disorder than a real glass has, and the composition may really crystallise or unmix. VASP then calculated the cells in r²SCAN+rVV10 at one k-point, without spin. A learned potential proposes how the ions follow a strain or a field, and directions in which it slides are pinned. That can leave one cell's modulus a fifth too high. The moduli are Voigt's averages, an upper bound. Neighbours are counted within 1.32 times the cation's usual distance to its three nearest anions, and their means are over the cations. The mean bond length averages each kind of bond's median. The formation energy is from the elements' crystals and molecules, with no correction. The electrons' responses are plain r²SCAN's. The spectrum is of independent electrons on a finer mesh, with the empty bands raised by HSE06's shift. Tauc's line is fitted where α is 30,000 to 200,000 per cm, and no gap is given where it ends well below the cells' lowest transitions. The index is at 633 nm, from ε∞ in a finite field, with that spectrum's dispersion.", "check_against_measurements": {"summary": "Against measurements on dense films and bulk glasses of oxides and oxynitrides, this method's mean error, and its root-mean-square error in a change, were: density 1% low and 5% (45 cases); Young's modulus 18% low and 21% (29 cases); index 1% high and 3% (34 cases); dielectric constant κ 3% low and 37% (76 cases); Tauc gap 13% low and 23% (31 cases, and 1 with no value). Over amorphous materials of all sorts, they were 1% high and 2% for 50 bond lengths, and 1% high and 13% for 53 coordination numbers. No formation energy or thermal conductivity was compared.", "properties": {"density": {"bar": "met", "least_change_taken_as_resolved": "12%"}, "Young's modulus": {"bar": "missed, with an error in a change of 21% (23% among films), against a bar of 11% and 64% for predicting no change", "least_change_taken_as_resolved": "26%"}, "refractive index": {"bar": "missed, with an error in a change of 4.1% among films, against a bar of 3.5% and 19% for predicting no change", "least_change_taken_as_resolved": "7%"}, "dielectric constant κ": {"bar": "missed, with an error in a change of 37% (45% among films), against a bar of 15% and 90% for predicting no change", "least_change_taken_as_resolved": "57%"}, "Tauc gap": {"bar": "missed, with an error in a change of 23%, against a bar of 9% and 39% for predicting no change", "least_change_taken_as_resolved": "26%"}, "mean bond length": {"bar": "missed, with an error in a change of 2.7% among films, against a bar of 2% and 22% for predicting no change", "least_change_taken_as_resolved": "4%"}, "mean coordination number": {"bar": "missed, with an error in a change of 13% (15% among films), against a bar of 10% and 69% for predicting no change", "least_change_taken_as_resolved": "17%"}}}, "atoms_in_the_cell": {"Ge": 8, "Nb": 12, "O": 70, "Si": 12}, "density_g_per_cm3": 3.16, "youngs_modulus_gpa": 50.768, "mean_coordination": 4.5, "mean_bond_length_angstrom": 1.788, "formation_energy_ev_per_atom": -2.592, "static_dielectric_constant": 7.436, "refractive_index": 1.696, "tauc_gap_ev": 4.826, "bulk_modulus_gpa": 30.455, "shear_modulus_gpa": 20.77, "electronic_dielectric_constant": 2.788, "hse06_gap_between_levels_at_gamma_ev": 4.287, "failures": [], "structure_from_the_learned_potential": {"cubic_cell_side_angstrom": 11.837, "positions_angstrom": {"Ge": [[6.511, 8.099, 3.004], [10.998, 11.474, 4.524], [0.282, 6.737, 1.555], [5.084, 5.798, 1.541], [5.675, 10.29, 8.968], [1.239, 7.918, 6.863], [11.409, 4.992, 6.573], [1.889, 7.13, 4.172]], "Nb": [[8.231, 8.467, 9.534], [7.538, 1.145, 10.439], [10.516, 9.824, 7.715], [5.157, 11.136, 2.778], [5.888, 0.295, 6.235], [2.754, 6.76, 10.764], [0.848, 4.298, 9.666], [3.223, 8.641, 1.463], [3.033, 3.996, 3.778], [5.44, 2.598, 1.538], [1.698, 1.298, 11.689], [10.058, 9.182, 11.823]], "O": [[5.032, 0.574, 1.552], [7.182, 2.362, 9.064], [10.884, 11.346, 8.835], [5.329, 7.498, 7.176], [4.156, 3.507, 5.331], [8.36, 6.787, 8.724], [4.226, 7.053, 0.535], [0.552, 10.909, 3.615], [2.432, 5.635, 4.818], [8.576, 9.887, 8.33], [3.193, 10.602, 2.838], [10.935, 7.852, 0.886], [10.808, 10.678, 6.083], [0.388, 7.099, 3.247], [2.256, 11.476, 10.857], [6.349, 8.811, 9.517], [8.276, 8.53, 11.437], [9.344, 0.672, 10.624], [1.837, 7.062, 0.789], [10.193, 8.797, 9.893], [1.686, 4.59, 2.454], [11.149, 4.012, 10.321], [0.976, 2.926, 0.562], [9.515, 11.014, 3.764], [2.699, 7.621, 7.737], [2.054, 2.683, 9.802], [5.982, 8.126, 4.674], [6.495, 11.544, 9.927], [11.225, 3.947, 5.222], [3.904, 5.287, 7.326], [6.037, 3.86, 7.249], [7.524, 0.699, 6.003], [2.532, 8.678, 10.716], [9.966, 8.057, 7.072], [9.215, 10.34, 1.277], [5.158, 1.455, 7.58], [5.398, 4.354, 0.618], [0.322, 6.535, 6.306], [4.06, 10.021, 0.28], [6.612, 2.77, 2.761], [7.072, 11.072, 2.789], [1.173, 6.264, 9.925], [3.841, 2.746, 2.58], [1.512, 0.399, 1.515], [1.488, 9.525, 1.49], [3.148, 7.824, 3.113], [0.089, 1.188, 10.679], [11.391, 3.025, 2.78], [6.543, 6.625, 2.092], [5.038, 0.018, 4.524], [3.559, 2.139, 11.665], [8.133, 8.749, 3.04], [0.546, 4.245, 7.817], [5.273, 9.157, 2.276], [11.176, 1.332, 4.808], [4.201, 6.734, 9.528], [4.225, 5.322, 2.944], [5.838, 10.532, 7.261], [2.92, 4.724, 10.877], [9.772, 5.352, 7.049], [5.705, 5.625, 5.395], [4.0, 10.378, 9.348], [1.726, 8.488, 5.287], [0.434, 9.074, 7.869], [6.818, 1.866, 0.054], [11.14, 10.689, 11.394], [11.452, 5.187, 1.122], [4.746, 3.233, 9.519], [7.785, 6.963, 6.186], [1.621, 2.767, 4.414]], "Si": [[0.434, 3.901, 1.733], [4.915, 4.535, 6.276], [0.012, 2.737, 4.325], [3.464, 3.24, 10.478], [6.216, 7.071, 5.87], [1.628, 10.878, 2.417], [9.011, 6.761, 7.203], [4.057, 6.789, 7.901], [8.511, 10.313, 2.725], [10.85, 0.056, 10.349], [3.206, 10.187, 10.742], [5.759, 2.749, 8.357]]}}, "structure_relaxed_by_dft": {"cubic_cell_side_angstrom": 11.832, "positions_angstrom": {"Ge": [[6.509, 8.09, 2.996], [10.99, 11.451, 4.528], [0.276, 6.725, 1.568], [5.069, 5.784, 1.538], [5.689, 10.274, 8.961], [1.239, 7.924, 6.857], [11.417, 5.001, 6.558], [1.907, 7.129, 4.168]], "Nb": [[8.247, 8.461, 9.536], [7.537, 1.144, 10.441], [10.509, 9.823, 7.739], [5.15, 11.118, 2.764], [5.858, 0.284, 6.229], [2.752, 6.748, 10.774], [0.848, 4.298, 9.675], [3.211, 8.648, 1.447], [3.022, 3.987, 3.782], [5.424, 2.571, 1.541], [1.709, 1.305, 11.668], [10.086, 9.196, 11.823]], "O": [[4.995, 0.566, 1.539], [7.193, 2.358, 9.059], [10.891, 11.356, 8.832], [5.314, 7.511, 7.17], [4.153, 3.503, 5.33], [8.356, 6.762, 8.739], [4.219, 7.041, 0.529], [0.541, 10.892, 3.6], [2.442, 5.633, 4.834], [8.565, 9.908, 8.354], [3.176, 10.587, 2.809], [10.93, 7.843, 0.892], [10.804, 10.663, 6.089], [0.389, 7.11, 3.259], [2.26, 11.472, 10.854], [6.361, 8.793, 9.517], [8.292, 8.58, 11.434], [9.344, 0.671, 10.629], [1.83, 7.044, 0.791], [10.212, 8.809, 9.878], [1.664, 4.61, 2.472], [11.134, 4.005, 10.308], [0.997, 2.951, 0.547], [9.497, 10.991, 3.786], [2.681, 7.609, 7.757], [2.073, 2.688, 9.789], [5.995, 8.142, 4.671], [6.499, 11.537, 9.923], [11.235, 3.934, 5.223], [3.906, 5.288, 7.329], [6.044, 3.864, 7.233], [7.497, 0.691, 6.002], [2.536, 8.68, 10.753], [9.94, 8.059, 7.098], [9.249, 10.354, 1.283], [5.155, 1.452, 7.584], [5.391, 4.336, 0.621], [0.309, 6.555, 6.275], [4.082, 10.025, 0.284], [6.563, 2.733, 2.8], [7.07, 11.071, 2.751], [1.159, 6.253, 9.946], [3.813, 2.749, 2.574], [1.497, 0.412, 1.503], [1.468, 9.525, 1.46], [3.155, 7.829, 3.099], [0.102, 1.217, 10.65], [11.394, 3.003, 2.771], [6.533, 6.61, 2.091], [5.035, 11.811, 4.513], [3.573, 2.139, 11.654], [8.13, 8.741, 3.012], [0.558, 4.284, 7.822], [5.267, 9.145, 2.271], [11.176, 1.316, 4.807], [4.196, 6.741, 9.533], [4.201, 5.332, 2.943], [5.843, 10.512, 7.25], [2.944, 4.73, 10.888], [9.775, 5.354, 7.03], [5.684, 5.64, 5.382], [4.013, 10.37, 9.351], [1.764, 8.492, 5.288], [0.431, 9.07, 7.873], [6.799, 1.854, 0.059], [11.159, 10.706, 11.389], [11.434, 5.177, 1.124], [4.761, 3.248, 9.507], [7.774, 6.95, 6.195], [1.62, 2.751, 4.41]], "Si": [[0.432, 3.896, 1.731], [4.911, 4.542, 6.269], [0.008, 2.721, 4.321], [3.482, 3.247, 10.47], [6.208, 7.081, 5.867], [1.613, 10.879, 2.393], [8.998, 6.75, 7.216], [4.053, 6.791, 7.907], [8.508, 10.31, 2.717], [10.855, 0.078, 10.346], [3.217, 10.184, 10.744], [5.774, 2.75, 8.346]]}}, "run_times": ["melt and quench on the learned potential PET-MAD-S 1.6 (with VASP's single points, to correct its pressure), 6 runs (96 to 102 atoms): 5,514 to 11,146 s each on 4 vCPUs (AMD EPYC, Intel Xeon).", "r²SCAN+rVV10 relaxation in VASP, 6 runs (96 to 102 atoms): 567 to 1,119 s each on 16 vCPUs (AMD EPYC, Intel Xeon).", "r²SCAN response to a field in VASP, 4 runs (96 to 102 atoms): 1,977 to 4,292 s each on 16 vCPUs (AMD EPYC).", "r²SCAN response to a field in VASP (again, by damped steps, as the Born charges had missed their sum rule), 4 runs (96 to 102 atoms): 2,355 to 4,801 s each on 16 vCPUs (AMD EPYC, Intel Xeon).", "r²SCAN+rVV10 force constants in VASP, 4 runs (96 to 102 atoms): 1,038 to 2,341 s each on 16 vCPUs (AMD EPYC, Intel Xeon).", "r²SCAN+rVV10 elastic constants in VASP, 6 runs (96 to 102 atoms): 1,551 to 2,883 s each on 16 vCPUs (AMD EPYC).", "HSE06 levels in VASP, 4 runs (96 to 102 atoms): 155 to 336 s each on 16 vCPUs (AMD EPYC, Intel Xeon).", "r²SCAN optical spectrum in VASP, 4 runs (96 to 102 atoms): 669 to 897 s each on 16 vCPUs (AMD EPYC, Intel Xeon)."]}